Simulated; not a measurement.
{"formula": "C6H6BrCdNO3", "space_group": "P-1", "property": "orbital make-up of the electronic states", "method": {"name": "r²SCAN+rVV10, with Löwdin's projections of the states", "program": "our DFT code", "known_error": "In our tests on 61 crystals, our DFT code and VASP agreed within 0.05 eV on a centre and 1 point on a share nine times in ten, but another choice of orbitals often changes a share by 10 to 60% of itself, and typically moves a centre by 0.1 eV, or by 0.3 for an early metal's d and 0.7 for a metal's p."}, "notes": ["Our DFT code projects the states on free atoms' orbitals, made orthogonal by Löwdin's method, and our own script averages over energy, so counts and shares are approximate.", "A shell's centre is the mean energy of the middle 80% of its filled states, over all its element's atoms, and its marks are the means around their 10% and 90% points. Its count includes its share of the bonds, so a formally empty shell has one too.", "What a shell has below the lowest energy that is counted, as in the 2s bands of N, O and F, is left out, so its count can be short.", "In our tests against measurement (in arXiv:1505.05245 and arXiv:2007.11150), r²SCAN put the d states of Zn and Cd 1.6 to 3.2 eV too high.", "Energies are from the valence-band top, and states are counted down to −12 eV, or −17 for Cd 4d. A shell may have gaps between its marks, so its centre is a mean and needn't be a level. Weight in a distant band can pull a mark far out, and the centre too.", "The shares of the highest filled and the lowest empty state are means over any states that are degenerate with them. Those within 0.3 eV can differ, since a flatter band nearby can outweigh that state.", "The rest of the states lies in shells that aren't named, such as most elements' outer s, or in no orbital, as between the atoms. Most metals' empty p shells aren't projected on, so their neighbours' counts and shares take in part of that weight.", "These states are calculated without spin–orbit coupling, which would split Br 4p.", "The remaining notes are on the crystal's structure and ground state.", "The gap in r²SCAN+rVV10 is typically 20 to 30% too narrow, by our tests."], "values": {"filled_shells": {"N 2p": {"electrons_per_atom": 3.7, "centre_eV": -4.06, "lower_mark_eV": -9.7, "upper_mark_eV": -0.8}, "H 1s": {"electrons_per_atom": 0.6, "centre_eV": -5.79, "lower_mark_eV": -9.3, "upper_mark_eV": -2.8}, "Cd 4d": {"electrons_per_atom": 10.0, "centre_eV": -6.25, "lower_mark_eV": -6.7, "upper_mark_eV": -4.8}, "C 2p": {"electrons_per_atom": 2.6, "centre_eV": -4.72, "lower_mark_eV": -9.6, "upper_mark_eV": -1.0}, "O 2p": {"electrons_per_atom": 4.9, "centre_eV": -3.1, "lower_mark_eV": -7.2, "upper_mark_eV": -0.4}, "Br 4p": {"electrons_per_atom": 5.6, "centre_eV": -1.02, "lower_mark_eV": -2.7, "upper_mark_eV": -0.3}}, "shares_within_0.3_eV_of_the_valence_band_top_percent": {"O 2p": 51, "Br 4p": 25, "C 2p": 10, "N 2p": 6, "Cd 4d": 5, "H 1s": 1, "the rest": 3}, "shares_within_0.3_eV_of_the_conduction_band_bottom_percent": {"C 2p": 74, "N 2p": 11, "O 2p": 10, "the rest": 4}, "shares_of_the_highest_filled_state_percent": {"O 2p": 57, "Br 4p": 24, "N 2p": 7, "Cd 4d": 5, "C 2p": 5, "H 1s": 1, "the rest": 2}, "shares_of_the_lowest_empty_state_percent": {"C 2p": 73, "N 2p": 13, "O 2p": 9, "the rest": 5}}, "structure": {"cell": {"a": 6.941, "b": 7.99, "c": 8.8, "alpha": 74.05, "beta": 92.03, "gamma": 66.51}, "sites": [["N", "2i", 0.2125, 0.1603, 0.2018], ["H", "2i", 0.1431, 0.2978, 0.3734], ["H", "2i", 0.2928, 0.5952, 0.9436], ["H", "2i", 0.2815, 0.0433, 0.0181], ["H", "2i", 0.3422, 0.3168, 0.8429], ["H", "2i", 0.3486, 0.3775, 0.5287], ["H", "2i", 0.3696, 0.1705, 0.621], ["Cd", "2i", 0.1941, 0.8911, 0.3633], ["C", "2i", 0.1905, 0.306, 0.2564], ["C", "2i", 0.2028, 0.6204, 0.235], ["C", "2i", 0.2215, 0.4637, 0.168], ["C", "2i", 0.267, 0.1652, 0.0565], ["C", "2i", 0.2734, 0.4707, 0.0158], ["C", "2i", 0.2989, 0.3181, 0.9599], ["O", "2i", 0.1876, 0.7769, 0.1428], ["O", "2i", 0.2055, 0.589, 0.3859], ["O", "2i", 0.4346, 0.2587, 0.618], ["Br", "2i", 0.2427, 0.9253, 0.6582]], "relaxed_in": "r²SCAN+rVV10", "starting_structure": "a measured one from the Crystallography Open Database"}, "ground_state": {"method": "r²SCAN+rVV10", "program": "our DFT code", "energy_above_hull_meV_per_atom": 164, "magnetic_order": "none"}, "run_times": {"this_property": ["Our DFT code, r²SCAN+rVV10 single point with density of states (36 atoms, 48 k-points, 504-point k-mesh for the density of states): 80 s on 16 vCPUs (AMD EPYC)."]}}